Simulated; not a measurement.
{"formula": "ZnSiSb2", "space_group": "I-42d", "property": "point defect", "of": {"defect": "Si on Zn's site"}, "method": {"name": "DD-RSH-CAM supercell at one k-point, with the atoms held where r²SCAN+rVV10 left them after a search in PBEsol, and corrected for its size", "program": "Our DFT code for the hybrid's energies, with VASP 6.6.1 for the search and the defect's orbitals, our DFT code for the band gap and the permittivities, and pydefect 0.10.1 for the correction", "known_error": "This sort of defect wasn't checked systematically, but donors' levels deeper than 0.1 eV were 0.4 eV from measured ones on average, and anion vacancies' 0.2 eV. Those checks against measurement, and any on this hybrid's levels in the notes, took its energies from VASP, and weren't repeated with our DFT code's, which are used here."}, "notes": ["Charges from +2 to −2 were calculated, in a supercell of 48 atoms whose images lie 11.2 Å apart. There, at one mean-value k-point, away from Γ, VASP relaxed 20 defect structures with PBEsol, and then, with r²SCAN+rVV10, the best at each charge that the defect held. A relaxation stops, often at its first step in the second functional, once it is predicted to gain under 4 meV more in the first or 8 meV in the second, and that gain is counted. One that runs out of steps may have up to 50 meV left. The size correction (after Kumagai and Oba) uses a static permittivity of 14.8 to 15.1 by axis.", "Only the nearest neighbours are listed, so longer bonds may be left out.", "The remaining notes are on the crystal's structure and ground state.", "Without spin–orbit coupling, a narrow gap in r²SCAN+rVV10 of a compound of Sb, Te, Hg or Tl can be too wide as well as too narrow.", "With spin–orbit coupling a gap in r²SCAN+rVV10 is usually too narrow, so it needn't be nearer the real one than the gap without."], "values": {"host_band_gap_eV": 1.09, "stable_charges": [2, 0], "further_charges_may_be_stable": true, "transition_levels": [{"charges": "+2/0", "above_valence_band_eV": 0.59, "below_conduction_band_eV": 0.5}]}, "structure": {"cell": {"a": 6.038, "c": 11.898}, "sites": [["Zn", "4a", 0, 0, 0], ["Si", "4b", 0, 0, 0.5], ["Sb", "8d", 0.2541, 0.25, 0.125]], "relaxed_in": "r²SCAN+rVV10", "starting_structure": "a calculated one from the Alexandria database"}, "ground_state": {"method": "r²SCAN+rVV10", "program": "our DFT code", "energy_above_hull_meV_per_atom": 40, "magnetic_order": "none"}, "notes_on_the_results": {"notes": ["VASP then ran DD-RSH-CAM on five of the defect's structures and on the perfect cell, with the atoms held. Those are the states that were stable in r²SCAN or might become so, and the hybrid hasn't tested any other charge. The valence-band top is the perfect cell's highest level, moved by r²SCAN's step from its k-point to the true top, and the gap of 1.1 eV is DD-RSH-CAM's by our DFT code. These values leave out spin–orbit coupling, which narrows the ground state's gap by 0.19 eV. DD-RSH-CAM's share of exact exchange falls from 100% at short range to 7% at long range, which is the inverse of the crystal's electronic permittivity, and is half way between at 0.4 Å. Our DFT code then ran each of VASP's DD-RSH-CAM supercells again, with its own PAW files, starting from VASP's spins, and sought no other spin. The hybrid's energies and forces, the potentials for its size corrections and the perfect cell's levels are all our DFT code's. VASP's runs give only the shapes and heights of the defect's orbitals, which decide whether a state counts, and the atoms' shares of the spin.", "As the Fermi level rises through the gap, the defect's charge goes from +2 to 0. (+2/0) lies 0.59 eV above the valence-band top and 0.50 eV below the conduction-band bottom. It takes more than one electron at once, but there the charge +1 lies 0.00 eV higher, so near that a negative U isn't shown. No negative state was found to be stable in the gap (though the crossing (0/−1) lies only 0.04 eV inside the conduction band).", "Counting from the valence-band top, the study from r²SCAN+rVV10's energies, in HSE06's gap of 1.2 eV, has (+2/0) at 0.63 eV. That puts (+2/0) 0.55 eV below HSE06's conduction-band bottom.", "At a charge of +2, it has 4 Sb at 2.64 Å, where Zn had 4 Sb at 2.62 Å. At a charge of 0, it has 3 Sb at 2.63 to 2.66 Å, 1 Zn at 2.95 Å and 2 Si at 3.07 to 3.14 Å, where Zn had 4 Sb at 2.62 Å (of which 1 Sb is now 4.05 Å away), and lies 1.7 Å off the site."]}, "run_times": {"this_property": ["Our DFT code, r²SCAN DFPT permittivity and Born charges with their ground state (8 atoms, 5×5×5 k-mesh, 9×9×9 k-mesh for the density and further k-points of its own for the field's response): 1.9 min on 16 vCPUs (AMD EPYC).", "Our DFT code, RPA@r²SCAN dielectric matrix at one q-point with its ground state (8 atoms, 4 k-points, 905 empty bands, 150 eV screening cutoff): 30 s on 16 vCPUs (Intel Xeon).", "Our DFT code, DD-RSH-CAM single point (8 atoms, 75 k-points): 59 s on 16 vCPUs (Intel Xeon).", "Our DFT code, DD-RSH-CAM's screened stand-in single point with band energies (8 atoms, 75 k-points, bands at 5 k-points): 1.8 min on 16 vCPUs (Intel Xeon).", "Our DFT code, r²SCAN single point, 2 runs (8 atoms): 7 s (75 k-points) and 12 s (200 k-points) on 4 vCPUs (AMD EPYC).", "Our DFT code, r²SCAN single point with band energies, 2 runs (8 atoms, 5×5×5 k-mesh): 12 s (bands at 24 k-points) and 17 s (bands at 70 k-points) on 4 vCPUs (AMD EPYC).", "Our DFT code, HSE06 single point with band energies (8 atoms, 75 k-points, bands at 5 k-points): 73 s on 16 vCPUs (Intel Xeon).", "Our DFT code, r²SCAN single point with band energies (8 atoms, 5×5×5 k-mesh, bands at 4 k-points): 13 s on 4 vCPUs (Intel Xeon).", "Our DFT code, r²SCAN DFPT Γ-point phonons, permittivity and Born charges with their ground state (8 atoms, 5×5×5 k-mesh, 9×9×9 k-mesh for the density and further k-points of its own for the field's response): 2.8 min on 16 vCPUs (Intel Xeon).", "pydefect, finite-size charge corrections, 28 runs: 2 to 3 s each on 4 vCPUs (AMD EPYC), summing to 71 s.", "Our DFT code, DD-RSH-CAM single point of a supercell, 6 runs (48 atoms, 1 k-point): from 93 s to 5.1 min (spin-polarised) on 4 vCPUs (Intel Xeon), summing to 19 min.", "Its runs, timed or not, include those on the perfect crystal, and the semilocal search for the defect's structures."]}}